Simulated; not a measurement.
{"formula": "AlCl3", "space_group": "C2/m", "property": "relaxed structure and ground state", "method": {"name": "r²SCAN+rVV10", "program": "dft", "in_general": "The crystal is relaxed with density functional theory in a plane-wave PAW code, using r²SCAN+rVV10, with spin. That is r²SCAN, a meta-GGA functional, with the nonlocal rVV10 term for dispersion forces. DFT starts from a learned potential's guess (PET-MAD or PET-OMat) where that lies near the starting structure, and from the starting structure too where the guess goes far. A few collinear magnetic orders are tried wherever a moment survives, and the relaxation keeps the starting symmetry unless such an order lowers it. All this is at 0 K, for perfectly ordered crystals, without zero-point energy, spin–orbit coupling or a Hubbard U."}, "structure": {"cell": {"a": 5.924, "b": 10.254, "c": 6.12, "beta": 108.36}, "sites": [["Al", "4g", 0, 0.1665, 0], ["Cl", "4i", 0.2165, 0, 0.2294], ["Cl", "8j", 0.2478, 0.1783, 0.7727]], "relaxed_in": "r²SCAN+rVV10", "starting_structure": "a measured one from the Crystallography Open Database", "before_relaxation": {"space_group": "C2/m", "cell": {"a": 5.914, "b": 10.234, "c": 6.148, "beta": 108.25}, "sites": [["Al", "4g", 0, 0.1662, 0], ["Cl", "4i", 0.2147, 0, 0.2263], ["Cl", "8j", 0.2482, 0.1787, 0.7752]]}}, "values": {"volume_Å3_per_atom": 22.05, "density_g_per_cm3": 2.51, "formation_energy_eV_per_atom": -1.856, "cohesive_energy_eV_per_atom": 3.78, "band_gap_eV": 5.77, "least_direct_gap_eV": 5.86, "magnetic_order": "none"}, "measured": ["Measured at an unlisted temperature: a = 5.914 Å, b = 10.234 Å, c = 6.148 Å and β = 108.25° (Zhurnal Neorganicheskoi Khimii 37, 266, 1992; COD 1535669). The relaxed volume is 0.2% smaller. In the measured cell, the relaxed fractional coordinates put every atom within 0.02 Å of its measured place."], "notes_on_the_results": {"notes": ["Relaxed AlCl₃: space group C2/m, 8 atoms in the primitive cell, 22.05 Å³ per atom, 2.51 g/cm³", "Neighbours: Al has 6 Cl at 2.32 Å [AlCl₆ octahedron, angles 85 to 94°]. Cl1 has 2 Al at 2.32 Å (95° apart). Cl2 has 2 Al at 2.32 Å (95° apart). The shortest Al–Al distance is 3.42 Å.", "The strongest bonds, judged by their lengths, form layers, and the shortest contact between those is Cl–Cl at 3.65 Å.", "Formation energy: −1.856 eV per atom, from fcc Al (space group Fm-3m) and Cl₂ molecules.", "Cohesive energy: 3.78 eV per atom, from free atoms. The elements' own are Al 3.74, Cl 1.31. The calculated values leave out spin–orbit coupling.", "Magnetism: no moments survive from a start with parallel spins.", "Band gap (r²SCAN+rVV10): 5.77 eV, indirect, from the zone-boundary point k = (0, 1, 0) to the zone-boundary point k = (0.5, 0.5, −0.5). The least direct gap is 5.86 eV, at the zone-boundary point k = (0, 1, 0). Here k is in the reciprocal axes of the conventional cell."]}, "run_times": {"this_calculation": ["r²SCAN+rVV10 single point (8 atoms, 60 k-points, spin-polarised): 9 s on 4 vCPUs (Intel Xeon Platinum 8488C).", "r²SCAN+rVV10 relaxation (8 atoms, 60 k-points, 7 steps): 19 s on 4 vCPUs (Intel Xeon Platinum 8488C).", "r²SCAN+rVV10 relaxation (8 atoms, 240 k-points, 2 steps): 4 s on 16 vCPUs (AMD EPYC).", "r²SCAN+rVV10 single point with band energies, 2 runs (8 atoms, 60 k-points): 6 s (bands at 12 k-points) and 10 s (bands at 95 k-points) on 4 vCPUs (Intel Xeon 6975P-C).", "Together these used 4.0 vCPU-minutes."]}}